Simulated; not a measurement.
{"step": "Co(CO)3(NO)* → Co(CO)2(NO)* + CO*", "covered_by": "CH3*, 4 in the cell, or 4.4 a nm²", "face": "CoAl(110)", "about": "Part of a network of reactions for the thermal atomic layer deposition of CoAl on itself. The slab was cut from the crystal at rev-vdW-DF2's lattice (a = 2.839 Å), and is 6.2 Å thick, with its lowest 50% of atoms held and Al and Co outermost. It's the face that NiAl and RhAl have lowest in rev-vdW-DF2, and its surface energy is 5% above that of CoAl's own lowest, (210), at the middle of the film's range of chemical potentials. In rev-vdW-DF2's tests of this slab with Cl, CO and an adatom, a finer k-mesh than the energies' moved an energy of adsorption by up to 0.02 eV (0.8%), a wider cell (where the site was the same) by 0.006 eV (0.3%), and more held layers by 0.04 eV (1.9%), where the percentages are of those energies' mean size. The clean slab has no moment in rev-vdW-DF2, but r²SCAN+rVV10 has a magnetic state that is 41 meV an atom lower, which isn't used.", "method": "Plane-wave PAW DFT in our DFT code. rev-vdW-DF2 made the structures and vibrations, from starts that learned potentials proposed, and r²SCAN+rVV10, optB88-vdW and RPBE are single points on those structures. optB88-vdW is close kin to rev-vdW-DF2, so their agreement shows little. RPBE has no dispersion, so it binds large fragments too weakly, to the slab and to each other. A star marks what is adsorbed. Energies are electronic, with no zero-point energy unless they say so. PET-MAD ran with D3 dispersion. The slab is Al32Co32, with its lowest 32 atoms held, in a cell of 0.91 nm² by 25 Å, with a dipole correction. Its k-mesh is 2×2 shifted for structures and 3×3 shifted for energies, which are extrapolated from a Gaussian smearing of 0.2 eV. Each energy had a search for lower electronic states. rev-vdW-DF2's also tested for a magnet, and the other methods have spin only where it found one. In a bond or a structure the slab's atoms are marked (s) and the layer's (l), and z is from the slab's highest atom under the layer alone. Atoms count as bonded within 1.22 times the sum of their covalent radii plus 0.1 Å, and hollows of different stacking aren't told apart. Wavenumbers are with the slab held still, so by the reduced mass the stretch of a bond to one of its atoms is too low, by up to about half where that atom is much the lighter. The layer is held still too, so the stretch of a heavy atom's bond to one of its light atoms can be several times too low. The layer's copies are spectators, and whatever the equation names is added to them. Every structure has that same count, which stay whole on the slab but are arranged anew, and its energy is taken against the layer alone, as its own search arranged it, which needn't be the lowest way. What is added can squeeze the spectators into the rest of a small cell, which can cost more than on a wide face at this coverage. Only a metal atom that is added, bare or in a complex, may bond to spectators, and not if one of its ligands is their like. Any other bond to one counts as another species, and so as another step. Whether such a layer would form, or last at a process's temperature, isn't tested here. Each reactant and product is at its lowest found, in a cell of its own with the whole layer. But Co(CO)3(NO)* was sought by landing the free molecule, so a lower form may lie behind a barrier. A path may pass through such a form, and the values still count from the given one.", "the_layer_alone_in_rev-vdW-DF2": {"copies_by_their_bonds": {"C to 1 Al and 2 Co": 4}}, "search": "The learned potential PET-MAD began 18 scans and 40 guesses with the bonds half made, tried tops in 80 further arrangements of the spectators, and refined the lowest. DFT tried 3 of its lowest paths, and a lower one may exist. Moves between sites, of the spectators too, are taken to be faster than the step.", "known_errors": ["Against 15 barriers of small molecules on Ru, Rh, Ir and NiAl, derived from measurements (three are those of functionals that match molecular beams, one of them RPBE), the mean absolute error was 0.41 eV (46% of the mean size) in rev-vdW-DF2, 0.50 (55%) in r²SCAN+rVV10, 0.35 (39%) in optB88-vdW and 0.16 (18%) in RPBE. On average rev-vdW-DF2 put the 7 from the gas 0.56 eV (77%) too low, the 5 splittings on the surface 0.29 eV (31%) too low and the 3 recombinations 0.28 eV (22%) too high. In rev-vdW-DF2, 29 differences between them of over 0.2 eV (0.87 on average) were 58% off, and 86% had the right sign. So rev-vdW-DF2 missed our pass mark (0.2 eV and 25%, with differences under 50% off and 85% right in sign). RPBE met it. Trends between faces are barely tested. No measured case had a halogen, a precursor or a large ligand, or was on Mo or a silicide.", "In all 26 whole reactions that were checked against tabulated enthalpies (of metal halides, carbonyls and RuO₄), all four methods put the way from the gaseous precursor to the film too far uphill, by a mean 1.6 to 1.9 eV a molecule (47% to 57% of the mean size). Their spread doesn't show this error, and how it's shared among the steps is unknown.", "That check is of clean faces. Among spectators only two values were checked, water's binding among O on Ru and CO's barrier to burning among O on Rh (with 0.44 of a layer, against the measured 0.5), and the mean absolute error was 0.18 eV (20% of the mean size) in rev-vdW-DF2, 0.33 (37%) in r²SCAN+rVV10, 0.18 (21%) in optB88-vdW and 0.27 (30%) in RPBE. These are too few for a pass.", "A lower arrangement may exist. A fragment that is no step's reactant has seldom had such a start.", "Of 161 random states and tops on covered faces, a search twice as long from another seed found one lower by over 0.1 eV for 29 (18%), by 1.12 eV at most, and only a higher one for 25. It found one for 1 of the 2 that had none.", "In 14 random cases with no spin in the narrower cells, VASP's r²SCAN+rVV10 gave the saddles' heights over their two ends within 0.008 eV of this program's on average (1.0% of their mean size), and 0.04 eV at worst."], "outcome": "The top is a saddle that was converged on DFT's forces, with a negative curvature along its mode. DFT relaxations from its two sides gave the structures before and after it. Those could stop at 0.05 eV/Å, so either may be a shelf and no true minimum.", "top_above_the_reactants_eV": {"covered": {"rev-vdW-DF2": 0.02, "r²SCAN+rVV10": 0.01, "optB88-vdW": 0.0, "RPBE": -0.02, "range": "0.04 eV, of values near zero (0.02 eV without RPBE)"}, "clean": {"r²SCAN+rVV10": 0.08, "optB88-vdW": 0.22, "RPBE": 0.0}}, "top_above_the_free_molecule_eV": {"covered": {"rev-vdW-DF2": -2.38, "r²SCAN+rVV10": -2.79, "optB88-vdW": -2.64, "RPBE": -0.45, "range": "2.34 eV, 113% of their mean size (0.41 eV without RPBE)", "signs": "agree"}, "clean": {"r²SCAN+rVV10": -3.12, "optB88-vdW": -2.65, "RPBE": -1.1}}, "rise_of_the_top_from_the_clean_face_eV": {"r²SCAN+rVV10": 0.33, "optB88-vdW": 0.02, "RPBE": 0.65, "signs": "too near zero to tell"}, "entrance": {"about": "A rough estimate of what it costs to get through the layer. PET-MAD pressed the molecule through the layer onto the slab and lifted it off in several ways, and DFT relaxed only the highest point of the lowest one or two, with the height of its centre held and springs that keep its bonds from stretching far, which can raise it. A point whose layer then moved by over 0.8 Å is passed over, so the easiest way in may be lower. It lay 2.1 Å from the slab. That is no saddle, it includes any rearranging of the layer, and the factor has no entropy. The layer moved by up to 0.3 Å in that relaxation, so a point further in may lie higher.", "above_the_free_molecule_eV": {"rev-vdW-DF2": 0.4, "r²SCAN+rVV10": 0.35, "optB88-vdW": 0.22, "RPBE": 1.78, "range": "1.56 eV, 227% of their mean size (0.18 eV without RPBE)", "signs": "agree"}, "°C": [200, 300, 400], "log10_Boltzmann_factor": {"rev-vdW-DF2": [-4.2, -3.5, -3.0], "r²SCAN+rVV10": [-3.8, -3.1, -2.7], "optB88-vdW": [-2.3, -1.9, -1.7], "RPBE": [-19.0, -15.7, -13.3], "range": [16.7, 13.8, 11.6], "range_without_RPBE": [1.9, 1.6, 1.3]}}, "rates": {"about": "By transition-state theory, at kT/h over the highest in free energy of the top and the two sides, with no tunnelling, diffusion or count of equivalent paths. Where two fragments meet, a constant is per site, and is to be multiplied by both coverages. The adsorbate's atoms vibrate harmonically on a rigid slab, with imaginary modes and those under 50 cm⁻¹ raised to that, which understates the entropy of what is loosely bound. They leave out the layer's own vibrations and the entropy of its arrangements. The products apart have no energy here, so no rise to them is counted.", "°C": [200, 300, 400], "forward": {"rev-vdW-DF2_zero_point_change_to_the_top_eV": 0.0, "rev-vdW-DF2_prefactor_over_the_top_at_300_°C_per_s": "3.0e+12", "log10_rate_constant_per_s": {"rev-vdW-DF2": [12.3, 12.3, 12.3], "r²SCAN+rVV10": [12.4, 12.4, 12.4], "optB88-vdW": [12.4, 12.4, 12.5], "RPBE": [12.7, 12.7, 12.7], "range": [0.4, 0.4, 0.4], "range_without_RPBE": [0.1, 0.1, 0.2]}}, "from_the_gas": {"about": "Of an ideal gas that is trapped at every collision, and then either leaves or takes this step, on 15 sites a nm². It assumes a free way to where the path begins, which may be a ready hole in the layer, so the real chance may be orders of magnitude lower, as by the entrance's factor.", "collisions_per_site_and_s_at_10_Pa": [6100.0, 5600.0, 5100.0], "log10_chance_per_collision_if_the_way_in_is_free": {"rev-vdW-DF2": [0.0, 0.0, 0.0], "r²SCAN+rVV10": [0.0, 0.0, 0.0], "optB88-vdW": [0.0, 0.0, 0.0], "RPBE": [-2.5, -3.3, -3.8], "range": [2.5, 3.3, 3.8], "range_without_RPBE": [0.0, 0.0, 0.0]}}}, "in_rev-vdW-DF2": {"apart": {"Co(CO)3(NO)*": "Co to 1 Al and 2 Co; C to 1 Co; N to 2 Al and 1 Co; O to 1 Al and 1 Co"}, "along_the_path": {"before": {"eV_against_the_top_on_the_structures_mesh": -0.02, "parting_Co1–C2_Å": 2.13, "bonded": "Co to 1 Al and 1 Co; C to 1 Co; N to 2 Al and 1 Co; O to 1 Al and 1 Co"}, "top": {"eV_against_the_top_on_the_structures_mesh": 0.0, "parting_Co1–C2_Å": 2.53, "bonded": "Co to 1 Al and 1 Co; C to 1 Co; N to 2 Al and 1 Co; O to 1 Al and 1 Co"}, "after": {"eV_against_the_top_on_the_structures_mesh": -1.75, "parting_Co1–C2_Å": 3.95, "bonded": "Co to 2 Al and 1 Co; C to 1 Co; N to 2 Al and 1 Co; O to 1 Al and 2 Co"}}, "at_the_top": {"bonds_to_the_slab_Å": {"Co1–Co(s)": [2.43], "Co1–Al(s)": [2.8], "C2–Co(s)": [1.75], "N8–Al(s)": [1.85, 2.43], "N8–Co(s)": [1.87], "O9–Al(s)": [1.82], "O9–Co(s)": [2.14]}, "own_bonds_Å": {"C2–O3": 1.18, "Co1–C4": 1.74, "C4–O5": 1.16, "Co1–C6": 1.75, "C6–O7": 1.15, "Co1–N8": 1.84, "N8–O9": 1.5}, "bader_charge_e": -2.17, "bader_charges_e": {"Co1": 0.54, "C2": 0.71, "O3": -1.14, "C4": 0.81, "O5": -1.13, "C6": 0.97, "O7": -1.1, "N8": -0.93, "O9": -0.9}, "work_function_eV": {"the_layer_alone": 3.79, "with_it": 5.15}, "wavenumbers_cm-1": "24 47 57 76 85 105 127 131 178 269 333 366 399 416 432 449 477 489 510 559 564 588 653 763 1836 1932 2019", "to_the_nearest_spectators_Å": ["O9–H(l) 2.13", "O5–H(l) 2.33", "O3–H(l) 2.62"], "structure_Å": "Co1 0.00 0.00 2.16; C2 1.57 1.94 1.77; O3 1.86 2.35 2.83; C4 -1.40 0.69 2.94; O5 -2.31 0.96 3.61; C6 0.76 -0.35 3.70; O7 1.26 -0.61 4.70; N8 1.07 -1.11 1.16; O9 1.39 -2.55 1.42; Al(s) -1.12 1.53 0.11; Co(s) -0.22 -0.72 -0.14; Co(s) 1.36 1.72 0.04; Al(s) 2.34 -0.61 -0.09; Al(s) 0.45 -3.14 -0.02; Co(s) 3.01 -3.04 0.10; H(l) 1.23 -4.46 2.35; H(l) -3.89 1.19 1.90; H(l) 3.32 4.35 1.97"}}, "notes": ["Past the top further bonds part, to give CoN(CO)2* + CO* + O*, so the path doesn't end at the equation's products."], "doubts": ["Some of these results are doubtful; see the notes after them."], "notes_on_the_results": {"doubts": ["In rev-vdW-DF2 3 of 6 starts of Co(CO)3(NO)* on the clean face didn't stay as they were. The lowest of those became CoN(CO)3* + O*, 1.91 eV below the given state, which may be short-lived.", "On a rigid slab the saddle has no imaginary mode, so its lowest one is left out of the rates."]}, "run_times": ["a search for a fragment's layers with the learned potential PET-MAD (116 atoms): 4,839 s on 16 vCPUs (AMD EPYC).", "anneals by molecular dynamics, and relaxations with a learned potential, and not DFT (80 atoms): 53 s on one shared H100.", "relaxations with a learned potential, and not DFT (80 atoms): 2 s on one shared H100.", "rev-vdW-DF2 relaxation of a slab in our DFT code, 5 runs (80 atoms): 44 to 316 s each on 16 vCPUs (AMD EPYC, Intel Xeon).", "rev-vdW-DF2 single point on a slab in our DFT code, with a search for lower electronic states, 4 runs (80 to 89 atoms): 17 to 1,051 s each on 16 vCPUs (AMD EPYC, Intel Xeon).", "a search for a fragment's poses with the learned potential PET-MAD (73 atoms): 1,857 s on 16 vCPUs (AMD EPYC).", "a search for a step's saddles with the learned potential PET-MAD, 2 runs (73 to 89 atoms): 1,135 to 2,380 s each on 16 vCPUs (AMD EPYC, Intel Xeon).", "a search for a fragment's poses among spectators with the learned potential PET-MAD (89 atoms): 782 s on 16 vCPUs (Intel Xeon).", "rev-vdW-DF2 search for a saddle and its ends in our DFT code, with the learned potential PET-MAD choosing the steps (89 atoms): 3,638 s on 16 vCPUs (AMD EPYC).", "r²SCAN+rVV10 single point on a slab in our DFT code, with a search for lower electronic states, 2 runs (80 to 89 atoms): 93 to 106 s each on 16 vCPUs (AMD EPYC).", "optB88-vdW single point on a slab in our DFT code, with a search for lower electronic states, 2 runs (80 to 89 atoms): 36 to 73 s each on 16 vCPUs (AMD EPYC, Intel Xeon).", "RPBE single point on a slab in our DFT code, with a search for lower electronic states, 2 runs (80 to 89 atoms): 31 to 65 s each on 16 vCPUs (AMD EPYC, Intel Xeon).", "rev-vdW-DF2 force constants of an adsorbate by finite differences in our DFT code, 2 runs (89 atoms): 247 to 472 s each on 16 vCPUs (AMD EPYC)."]}